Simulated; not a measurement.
{"formula": "Cs2AgBiBr6", "space_group": "Fm-3m", "property": "relaxed structure and ground state", "method": {"name": "rVV10", "program": "VASP 6.6.1", "in_general": "The crystal is relaxed with density functional theory in VASP, a plane-wave PAW code, using rVV10, a nonlocal van der Waals functional, with spin. DFT starts from a learned potential's guess (PET-MAD or PET-OMat) where that lies near the starting structure, and from the starting structure too where the guess goes far. A few collinear magnetic orders are tried wherever a moment survives, and the relaxation keeps the starting symmetry unless such an order lowers it. All this is at 0 K, for perfectly ordered crystals, without zero-point energy, spin–orbit coupling or a Hubbard U. VASP gives the energies, forces and stresses, and our own optimiser moves the atoms and the cell, with the stress corrected for the finite cutoff.", "caveats": ["Spin–orbit coupling, which is left out, may narrow or close this gap. In our tests on 266 insulators with bismuth, pooled over methods from PBE and r²SCAN to hybrids and G₀W₀, it took 0.45 eV off the gap in the median, and up to 1.7."]}, "values": {"volume_Å3_per_atom": 36.8, "density_g_per_cm3": 4.79, "formation_energy_eV_per_atom": -1.147, "band_gap_eV": 1.19, "least_direct_gap_eV": 2.21, "magnetic_order": "none"}, "structure": {"cell": {"a": 11.375}, "sites": [["Cs", "8c", 0.25, 0.25, 0.25], ["Ag", "4a", 0, 0, 0], ["Bi", "4b", 0.5, 0.5, 0.5], ["Br", "24e", 0.2467, 0, 0]], "relaxed_in": "rVV10", "starting_structure": "a calculated one from the Materials Project", "before_relaxation": {"space_group": "Fm-3m", "cell": {"a": 11.488}, "sites": [["Cs", "8c", 0.25, 0.25, 0.25], ["Ag", "4a", 0, 0, 0], ["Bi", "4b", 0.5, 0.5, 0.5], ["Br", "24e", 0.2492, 0, 0]]}}, "notes_on_the_results": {"notes": ["Relaxed Cs₂AgBiBr₆: space group Fm-3m, 10 atoms in the primitive cell, 36.80 Å³ per atom, 4.79 g/cm³", "Neighbours: Cs has 12 Br at 4.02 Å [CsBr₁₂ cuboctahedron]. Ag has 6 Br at 2.81 Å [AgBr₆ octahedron]. Bi has 6 Br at 2.88 Å [BiBr₆ octahedron]. Br has 1 Ag at 2.81 Å, 1 Bi at 2.88 Å (Ag–Br–Bi 180°) and 4 Cs at 4.02 Å.", "Formation energy: −1.147 eV per atom, from bcc Cs (space group Im-3m), fcc Ag (space group Fm-3m), rhombohedral Bi (space group R-3m) and solid Br₂ (space group Cmce).", "Magnetism: no moments survive from a start with parallel spins.", "Band gap (rVV10): 1.19 eV, indirect, from X to L. The least direct gap is 2.21 eV, at a point near k = (0.68, 0.5, 0.31). Spin–orbit coupling, which is left out, may narrow or close this gap. In our tests on 266 insulators with bismuth, pooled over methods from PBE and r²SCAN to hybrids and G₀W₀, it took 0.45 eV off the gap in the median, and up to 1.7. Here k is in the reciprocal axes of the conventional cell."]}, "run_times": {"this_calculation": ["VASP, rVV10 single point (10 atoms, 16 k-points, spin-polarised, light settings): 30 s on 16 vCPUs (AMD EPYC).", "The learned potential PET-OMat, finite-difference Hessian to precondition DFT's relaxation, 2 runs (10 atoms): 9 to 11 s each on 4 vCPUs (AMD EPYC).", "VASP, rVV10 relaxation, 2 runs (10 atoms): 2.0 min (16 k-points, 4 steps) and 4.3 min (4×4×4 k-mesh, 3 steps) on 16 vCPUs (AMD EPYC).", "VASP, rVV10 single point with band energies (10 atoms, 3×3×3 k-mesh, bands at 105 k-points): 3.0 min on 16 vCPUs (Intel Xeon).", "Together these used 2.6 vCPU-hours."]}}